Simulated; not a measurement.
{"formula": "Li2BeI4", "space_group": "I-42m", "property": "relaxed structure and formation energy", "method": {"name": "r²SCAN+rVV10", "program": "our DFT code", "known_error": "On layered crystals in our tests, it missed measured formation enthalpies by 0.08 eV per atom and volumes by 1.9% on average. Its competing phases and elements may have used any of our builds. Put on one zero, their energies agreed within 0.13 meV per atom in nine of ten, but about one magnetic run in fifty ended in another state."}, "notes": ["The values with spin–orbit coupling rest on a further run, with no atom moved. All the others leave it out. In our tests on six compounds, our DFT code and VASP differed by 0.01 eV per atom on average in the coupling's effect on the formation energy.", "The hull is built from a list of measured and predicted phases of these elements, in the same method. Most of those were relaxed by a learned potential and then loosely by DFT, which in a few left the potential's cell as it was.", "The formation energy is relative to bcc Li, hcp Be and solid I₂.", "Our list of phases has no other structure of this formula, so none was compared.", "The gap of a halide in r²SCAN+rVV10 is typically 25 to 35% too narrow, by our tests.", "With spin–orbit coupling a gap in r²SCAN+rVV10 is usually too narrow, so it needn't be nearer the real one than the gap without."], "structure": {"cell": {"a": 6.641, "c": 10.681}, "sites": [["Li", "4c", 0, 0.5, 0], ["Be", "2a", 0, 0, 0], ["I", "8i", 0.2137, 0.2137, 0.13]], "relaxed_in": "r²SCAN+rVV10", "before_relaxation": {"source": "a calculated one from the Alexandria database", "space_group": "I-42m", "cell": {"a": 6.664, "c": 12.83}, "sites": [["Li", "4c", 0, 0.5, 0], ["Be", "2a", 0, 0, 0], ["I", "8i", 0.2114, 0.2114, 0.1107]]}}, "values": {"formation_energy_eV_per_atom": -1.033, "energy_above_hull_meV_per_atom": 25, "cohesive_energy_eV_per_atom": 2.88, "band_gap_eV": 4.74, "gap_is_direct": true, "least_direct_gap_eV": 4.74, "density_g_per_cm3": 3.74, "volume_Å3_per_atom": 33.64, "magnetic_order": "none", "formation_energy_with_spin_orbit_eV_per_atom": -1.016, "band_gap_with_spin_orbit_eV": 4.45, "least_direct_gap_with_spin_orbit_eV": 4.45, "dimensions_of_bonding": 2, "is_polar": false, "nearest_neighbours_Å": {"Be–I": 2.44, "Li–I": 2.75}, "neighbours": {"Li": "4 I at 2.75 Å [LiI₄ tetrahedron, angles 92 to 119°]", "Be": "4 I at 2.44 Å [BeI₄ tetrahedron]", "I": "1 Be at 2.44 Å and 2 Li at 2.75 Å"}, "shortest_distances_of_other_pairs_Å": {"Li–Be": 3.32}, "lowest_mixture_of_other_formulas": [{"formula": "LiI", "space_group": "Fm-3m", "share_of_atoms": 0.571, "formation_energy_eV_per_atom": -1.365, "structure_is_from": "the Materials Project"}, {"formula": "BeI2", "space_group": "I4_1/acd", "share_of_atoms": 0.429, "formation_energy_eV_per_atom": -0.65, "structure_is_from": "the Materials Project"}], "energy_above_that_mixture_meV_per_atom": 25}, "notes_on_the_results": {"notes": ["DFT reaches this structure both by itself and after a learned potential has taken the relaxation's first steps. No distortion of lower symmetry was looked for, except any that an order of spins or orbitals brings, so the crystal may be unstable against one.", "Through its 4 I, Li shares edges with 2 Be, and corners with 4 Li (Li–I–Li 117°). Through its 4 I, Be shares edges with 4 Li.", "The strongest bonds, judged by their lengths, form layers, and the shortest contact between those is I–I at 4.22 Å.", "No moments survive from a start with parallel spins.", "The band gap is direct, at Γ."]}, "run_times": {"relaxation_and_ground_state": ["The learned potential PET-MAD, first guess at the structure, which DFT may not use (7 atoms): 12 s on 4 vCPUs (AMD EPYC).", "Our DFT code, r²SCAN+rVV10 single point, 3 runs (7 atoms): from 5 s (3×3×3 k-mesh) to 20 s (32 k-points, spin-polarised) on 4 vCPUs (Intel Xeon), summing to 37 s.", "Our DFT code, r²SCAN+rVV10 relaxation, 3 runs (7 atoms): from 6 s (3×3×3 k-mesh, 2 steps) to 16 s (32 k-points, 7 steps) on 4 vCPUs (Intel Xeon), summing to 37 s.", "Our DFT code, r²SCAN+rVV10 relaxation (7 atoms, 200 k-points, 2 steps): 6 s on 16 vCPUs (Intel Xeon).", "Our DFT code, r²SCAN+rVV10 single point with band energies, 2 runs (7 atoms, 75 k-points): 14 s (bands at 49 k-points) and 15 s (bands at 3 k-points) on 4 vCPUs (Intel Xeon).", "Our DFT code, r²SCAN+rVV10+SOC single point with band energies (7 atoms, 3×3×3 k-mesh, bands at 9 k-points): 15 s on 4 vCPUs (Intel Xeon).", "Our DFT code, r²SCAN+rVV10+SOC single point with band energies (7 atoms, 3×3×3 k-mesh, with a search for the band edges over many further k-points): 9 s on 16 vCPUs (Intel Xeon).", "Together these used 13 vCPU-minutes."]}}